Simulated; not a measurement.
{"formula": "Sr2YAg5S6", "space_group": "C2/m", "property": "electronic permittivity and Born charges", "method": {"name": "HSE06 perturbation theory, with the ions held, on the structure from r²SCAN", "program": "dft", "known_error": "In our tests of HSE06 on 19 crystals without moments, the electronic permittivity was typically 2% from the measured one, and at worst 35% too low."}, "notes": ["The indices and the reflectance, at normal incidence, hold well below the gap and above the vibrations, and the polarisability is by Clausius and Mossotti's relation. A single permittivity is a mean over directions, and the single index and the reflectance follow from the mean electronic permittivity. The principal indices are listed lowest first, and the birefringence is their spread.", "Tensors have x along a and y in the plane of a and b, and a Born tensor is that of the atom at its site's listed position, with a row for each direction of the field. An element's sites are numbered in the structure's order.", "The structure's stability wasn't tested in HSE06.", "The remaining notes are on the crystal's structure and ground state.", "r²SCAN puts Cu's and Ag's filled d levels too high, so such a compound's gap is typically 0.6 to 1.1 eV too narrow, and can close."], "caution": "Some of these results are doubtful; see the notes after them.", "values": {"electronic_permittivity": 6.05, "refractive_index": 2.46, "principal_refractive_indices": [2.386, 2.482, 2.51], "birefringence": 0.125, "reflectance_below_the_gap": 0.178, "electronic_polarisability_Å3_per_formula_unit": 46.4, "electronic_permittivity_tensor": [[6.16, 0, 0], [0, 5.69, 0], [0, 0, 6.3]], "born_charges_e": [{"site": "Ag1", "mean": 0.68, "tensor": [[0.93, 0, 0.43], [0, 0.36, 0], [0.12, 0, 0.75]]}, {"site": "Ag2", "mean": 0.91, "tensor": [[1.0, 0, -0.18], [0, 0.95, 0], [-0.07, 0, 0.79]]}, {"site": "Ag3", "mean": 1.19, "tensor": [[1.08, 0, -0.05], [0, 1.15, 0], [0.04, 0, 1.33]]}, {"site": "Sr", "mean": 2.75, "tensor": [[2.99, 0, 0.17], [0, 2.65, 0], [0.17, 0, 2.62]]}, {"site": "Y", "mean": 3.84, "tensor": [[2.79, 0, 0.07], [0, 4.2, 0], [0.21, 0, 4.54]]}, {"site": "S1", "mean": -2.53, "tensor": [[-2.43, 0, 0.21], [0, -2.73, 0], [0.16, 0, -2.44]]}, {"site": "S2", "mean": -2.12, "tensor": [[-2.18, 0, -0.07], [0, -2.04, 0], [-0.02, 0, -2.15]]}, {"site": "S3", "mean": -2.46, "tensor": [[-2.33, 0, -0.32], [0, -2.27, 0], [-0.44, 0, -2.79]]}]}, "structure": {"cell": {"a": 13.724, "b": 4.048, "c": 11.226, "beta": 96.6}, "sites": [["Ag", "2a", 0, 0, 0], ["Ag", "4i", 0.0122, 0, 0.2509], ["Ag", "4i", 0.3479, 0, 0.0415], ["Sr", "4i", 0.2568, 0, 0.6953], ["Y", "2d", 0, 0.5, 0.5], ["S", "4i", 0.1289, 0, 0.4504], ["S", "4i", 0.1579, 0, 0.1135], ["S", "4i", 0.3998, 0, 0.271]], "relaxed_in": "r²SCAN", "starting_structure": "a calculated one, made by putting other elements into a structure from the Materials Project or the Crystallography Open Database and relaxing it with the learned potential PET-OMat"}, "ground_state": {"method": "r²SCAN", "program": "dft", "energy_above_hull_meV_per_atom": 0, "magnetic_order": "none"}, "notes_on_the_results": {"notes": ["Those differ slightly, which adds to the error of any difference between the runs, and can by itself fail a check.", "The field's k-mesh was a little too coarse. So HSE06's response is corrected by two thirds of the change that r²SCAN shows from that mesh to a converged one, since HSE06's electronic permittivity changed by about that share in our tests. Uncorrected, the mean electronic permittivity is 5.96."]}, "run_times": {"this_property": ["HSE06 single point (14 atoms, 25 k-points): 11 s on 16 vCPUs (AMD EPYC).", "HSE06 DFPT permittivity and Born charges with their ground state (14 atoms, 25 k-points): 8.3 min on 32 vCPUs (Intel Xeon).", "r²SCAN DFPT permittivity and Born charges with their ground state (14 atoms, 25 k-points): 46 s on 16 vCPUs (AMD EPYC).", "r²SCAN DFPT permittivity and Born charges with their ground state (14 atoms, 60 k-points, further k-points of its own for the field's response): 40 s on 16 vCPUs (AMD EPYC).", "Together these used 4.9 vCPU-hours."]}}